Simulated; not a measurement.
{"formula": "NaAgMoBr6", "space_group": "P-31c", "property": "refractive index and optical absorption", "method": {"name": "r²SCAN+U+rVV10 by independent particles, moved to HSE06's gap, without excitons, local fields, phonons or spin–orbit coupling", "program": "dft", "known_error": "We have no test on magnets, and in our tests on 54 other crystals with direct gaps over 1.2 eV, it missed the refractive index measured below the gap by 3% on average."}, "notes": ["The onsets share the error of HSE06's gap. In our one test on a magnet of a 4d or 5d metal HSE06's gap was about 2 eV wider than the measured one, and in 44 magnetic insulators of 3d metals it missed by 0.7 eV on average.", "The remaining notes are on the crystal's structure and ground state.", "r²SCAN+U+rVV10 can choose the wrong magnetic order, or give one to a crystal that really has none."], "caution": "Some of these results are doubtful; see the notes after them.", "structure": {"cell": {"a": 6.925, "c": 12.021}, "sites": [["Na", "2c", "1/3", "2/3", 0.25], ["Ag", "2b", 0, 0, 0], ["Mo", "2d", "2/3", "1/3", 0.25], ["Br", "12i", 0.033, 0.3641, 0.6257]], "relaxed_in": "r²SCAN+U+rVV10 (U = 2.7 eV on Mo)", "starting_structure": "a calculated one from the Alexandria database"}, "values": {"refractive_index_at_long_wavelengths": 2.35, "electronic_permittivity": 5.54, "refractive_index_at_589_nm": 1.88, "refractive_index_at_589_nm_by_polarisation": {"across c": 2.06, "along c": 1.48}, "birefringence_at_long_wavelengths": 0.164, "birefringence_at_589_nm": 0.572, "abbe_number": null, "onset_of_direct_absorption_at_1_per_μm_eV": 1.16, "onset_above_band_gap_eV": 0.26, "onset_of_direct_absorption_at_10_per_μm_eV": 1.58, "direct_absorption_at_589_nm_per_μm": 6.8, "efficiency_of_an_ideal_solar_cell_0.5_μm_thick_by_direct_absorption_percent": 24.2}, "ground_state": {"method": "r²SCAN+U+rVV10", "program": "dft", "energy_above_hull_meV_per_atom": 79, "magnetic_order": "ferromagnetic"}, "notes_on_the_results": {"notes": ["Every transition is moved up by 0.80 eV, which makes the least direct gap 0.97 eV, as in HSE06. The band gap in HSE06 is 0.90 eV, and without phonons nothing is absorbed between the two.", "The transition across r²SCAN+U+rVV10's least direct gap, at Γ, is forbidden or nearly so: its Kane energy 2|p|²/m is under 0.01 eV. The first transition at that point whose mean Kane energy is 1 eV or more lies 2.53 eV higher.", "Some polarisation reaches 1 per μm at 1.10 eV, and at 1.32 eV all of them do, a spread of 0.22 eV. By axis, it is first reached at 1.32 eV across c and 1.10 eV along c.", "Up to 8 eV, the mean ε₂, smoothed by 0.1 eV, has peaks of 3.6 at 1.8 eV, 4.8 at 4.6 eV and 3.0 at 6.4 eV.", "Light of 589 nm lies above the direct gap, so the index there is the real part of a complex one, which we haven't tested and which can change fast with the wavelength. The mean index rises by 0.0407 from 656 to 486 nm, for an Abbe number of 21.9, which doesn't count, since the crystal absorbs at or near those wavelengths.", "Sunlight (AM1.5G) offers 52.1 mA/cm² above the band gap of 0.90 eV, of which a film 500 nm thick on a mirror, with no reflection at its front, absorbs 43.1 by direct transitions. With only the radiative loss of a perfect absorber with that gap, a film's efficiency would be 24.2%. That is as uncertain as the absorption near the edge.", "The shift exceeds the gap that it corrects, so the strength of the absorption near the edge is uncertain. Where that absorption is strong, the index is uncertain too, even at long wavelengths. In a magnet one shift for all transitions is crude, and those within an ion's own shell, which colour many such crystals, are missing.", "The remaining notes are on the crystal's structure and ground state.", "The gap in r²SCAN+U+rVV10 may be too narrow, but a U on Mo or W can also open a gap in a crystal that is really a metal."]}, "run_times": {"this_property": ["HSE06 single point with band energies, 3 runs (18 atoms, 18 k-points, spin-polarised): from 76 s to 94 s (both of those: bands at 2 k-points) on 16 vCPUs (Intel Xeon), summing to 4.2 min.", "PBEsol+U single point, 6 runs (18 atoms, 12 k-points, spin-polarised): 12 to 44 s each on 4 vCPUs (Intel Xeon), summing to 2.3 min.", "PBEsol+U search for the lowest filling of the orbitals (18 atoms, 12 k-points, spin-polarised, light settings): 2.4 min on 4 vCPUs (Intel Xeon).", "r²SCAN+U+rVV10 single point with independent-particle optics (18 atoms, 108 k-points, 185 bands, k·p interpolation between the k-points, spin-polarised): 98 s on 16 vCPUs (Intel Xeon).", "r²SCAN+U+rVV10 single point with independent-particle optics (18 atoms, 108 k-points, 1 k-point for the optics, 34 empty bands, spin-polarised): 52 s on 16 vCPUs (Intel Xeon).", "Together these used 2.1 vCPU-hours."]}}